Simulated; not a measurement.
{"formula": "Zr4RhGe", "space_group": "I422", "property": "orbital make-up of the electronic states", "method": {"name": "r²SCAN, with Löwdin's projections of the states", "program": "our DFT code", "known_error": "In our tests on 61 crystals, our DFT code and VASP agreed within 0.05 eV on a centre and 1 point on a share nine times in ten, but another choice of orbitals often changes a share by 10 to 60% of itself, and typically moves a centre by 0.1 eV, or by 0.3 for an early metal's d and 0.7 for a metal's p."}, "notes": ["Our DFT code projects the states on free atoms' orbitals, made orthogonal by Löwdin's method, and our own script averages over energy, so counts and shares are approximate.", "A shell's centre is the mean energy of the middle 80% of its filled states, over all its element's atoms, and its marks are the means around their 10% and 90% points. Its count includes its share of the bonds, so a formally empty shell has one too.", "Energies are from the Fermi level, and states are counted down to −12 eV, or −17 for Zr 4d, Ge 4s and Ge 4p. A shell may have gaps between its marks, so its centre is a mean and needn't be a level. Weight in a distant band can pull a mark far out, and the centre too.", "Densities of states are of both spins, and are converged to about 5%, except beside narrow peaks and in dips. Those at the Fermi level are averaged over about 0.1 eV, so beside a steep edge they take in its tail.", "The rest of the states lies in shells that aren't named, such as most elements' outer s, or in no orbital, as between the atoms. Most metals' empty p shells aren't projected on, so their neighbours' counts and shares take in part of that weight."], "structure": {"cell": {"a": 6.6, "c": 5.459}, "sites": [["Zr", "8j", 0.3403, 0.8403, 0.25], ["Rh", "2a", 0, 0, 0], ["Ge", "2b", 0, 0, 0.5]], "relaxed_in": "r²SCAN", "starting_structure": "a calculated one from the Alexandria database"}, "values": {"filled_shells": {"Zr 4d": {"electrons_per_atom": 3.0, "centre_eV": -1.66, "lower_mark_eV": -4.1, "upper_mark_eV": -0.4}, "Rh 4d": {"electrons_per_atom": 8.3, "centre_eV": -3.17, "lower_mark_eV": -4.1, "upper_mark_eV": -1.4}, "Ge 4s": {"electrons_per_atom": 1.3, "centre_eV": -9.21, "lower_mark_eV": -9.7, "upper_mark_eV": -5.4}, "Ge 4p": {"electrons_per_atom": 3.1, "centre_eV": -3.13, "lower_mark_eV": -4.8, "upper_mark_eV": -1.2}}, "states_at_the_fermi_level_per_eV_per_atom": 0.81, "mean_states_per_eV_per_atom_in_ranges_from_the_fermi_level": {"−1.5 to 0 eV": 1.06, "−0.3 to 0 eV": 0.72, "0 to 0.3 eV": 1.19, "0 to 1.5 eV": 0.83}, "shares_at_the_fermi_level_percent": {"Zr 4d": 76, "Rh 4d": 9, "Ge 4p": 4, "the rest": 11}, "states_at_the_fermi_level_per_eV_per_atom_of_its_element": {"Zr 4d": 0.92, "Rh 4d": 0.45, "Ge 4s": 0.015, "Ge 4p": 0.17}}, "ground_state": {"method": "r²SCAN", "program": "our DFT code", "energy_above_hull_meV_per_atom": 36, "magnetic_order": "none"}, "notes_on_the_results": {"notes": ["Within 1.5 eV of the Fermi level the density of states, per eV and atom and averaged over about 0.1 eV, is highest (1.46) at −1.30 eV. It stays above half of that from −1.63 to −0.12 eV, which reaches beyond those 1.5 eV. Within 1.5 eV of the Fermi level it is lowest (0.51) at +0.85 eV."]}, "run_times": {"this_property": ["Our DFT code, r²SCAN single point with density of states (6 atoms, 9×9×9 k-mesh, 16×16×16 k-mesh for the density of states): 14 s on 16 vCPUs (AMD EPYC)."]}}